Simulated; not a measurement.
{"formula": "Ba3Fe2InO9", "space_group": "P-3m1", "property": "electric field gradients and quadrupole couplings", "method": {"name": "r²SCAN+U (U = 2.5 eV on Fe)", "program": "dft", "known_error": "In our tests on 74 crystals, none a known magnet or with a U, 83 quadrupole couplings lay typically 10% from the measured ones, but small ones can be far off, and in four salts with nearly degenerate d orbitals Fe's Mössbauer splittings were mostly 1.6 to 3 times too large."}, "notes": ["The gradients are for atoms at rest. Vzz is the tensor's principal value of largest size. A coupling is the size of eQVzz/h, for the isotope's tabulated quadrupole moment Q (Stone, IAEA, INDC(NDS)-0833, 2021). A site's number counts its element's sites in the structure's order.", "Spin–orbit coupling is left out, which can move the gradients at and beside In. In our tests it moved some heavy elements' by next to nothing, and Bi's in Bi₂Se₃ by over half.", "The gradients are those of the magnetic state, whose order, uneven filling of the orbitals or slight distortion can give a site a gradient or an asymmetry that the structure's symmetry forbids. Where it makes a site's atoms differ, the largest is given. An NQR line leaves out the hyperfine field of that order, which would split it.", "The remaining notes are on the crystal's structure and ground state.", "r²SCAN+U can choose the wrong magnetic order, or give one to a crystal that really has none."], "caution": "Some of these results are doubtful; see the notes after them.", "values": {"sites": {"Ba1": {"Vzz_1e21_V_per_m2": 1.46, "asymmetry": 0.0, "isotope": "137Ba", "quadrupole_coupling_size_MHz": 8.36, "highest_NQR_line_MHz": 4.18}, "Ba2": {"Vzz_1e21_V_per_m2": -0.38, "asymmetry": 0.0, "isotope": "137Ba", "quadrupole_coupling_size_MHz": 2.18, "highest_NQR_line_MHz": 1.09}, "Fe": {"Vzz_1e21_V_per_m2": 0.44, "asymmetry": 0.0}, "In": {"Vzz_1e21_V_per_m2": -1.13, "asymmetry": 0.0, "Vzz_axis": "along c", "isotope": "115In", "quadrupole_coupling_size_MHz": 21.1, "highest_NQR_line_MHz": 3.51}, "O1": {"Vzz_1e21_V_per_m2": 15.2, "asymmetry": 0.02, "isotope": "17O", "quadrupole_coupling_size_MHz": 9.39, "highest_NQR_line_MHz": 2.82}, "O2": {"Vzz_1e21_V_per_m2": 13.3, "asymmetry": 0.01, "isotope": "17O", "quadrupole_coupling_size_MHz": 8.25, "highest_NQR_line_MHz": 2.48}}}, "structure": {"cell": {"a": 5.694, "c": 6.992}, "sites": [["Ba", "1a", 0, 0, 0], ["Ba", "2d", "1/3", "2/3", 0.3273], ["Fe", "2d", "1/3", "2/3", 0.8352], ["In", "1b", 0, 0, 0.5], ["O", "3e", 0.5, 0, 0], ["O", "6i", 0.1753, 0.8247, 0.6803]], "relaxed_in": "r²SCAN+U (U = 2.5 eV on Fe)", "starting_structure": "a calculated one from the Alexandria database"}, "ground_state": {"method": "r²SCAN+U", "program": "dft", "energy_above_hull_meV_per_atom": 49, "magnetic_order": "ferromagnetic"}, "notes_on_the_results": {"notes": ["At In, a coarser mesh of k-points changes the gradient by 6%.", "By Löwdin's projections, In's p orbital along the axis of Vzz holds 0.42 electrons, and the two across it 0.42 each on average. These counts move charge from anions to cations, so they compare only between sites with like neighbours, and to about 0.03 electron. In our tests an imbalance of under 0.2 electron followed the gradient poorly.", "At Ba1, Ba2, Fe, O1 and O2, a coarser mesh of k-points may change the gradient by up to a quarter, or by 0.04 × 10²¹ V/m² where it is small.", "The remaining notes are on the crystal's structure and ground state.", "The Fe ions lie on a symmetry axis and, by a rough count from the net moment, may have their d level partly filled, and no run started from a Jahn–Teller distortion that alternates from ion to ion. So r²SCAN+U could have missed a gap that needs such a distortion, or an order of the orbitals or charges.", "The electrons with a U may settle in several states, and this is the lowest that a search found in this cell.", "The crystal comes out as a metal with its U, which suits insulators: a U favours moments, and an order of charges or orbitals that would open a gap can be missed."]}, "run_times": {"this_property": ["r²SCAN+U single point with electric field gradients, 2 runs (15 atoms, spin-polarised): 26 s (525 k-points) and 39 s (972 k-points) on 16 vCPUs (AMD EPYC).", "r²SCAN+U single point (15 atoms, 486 k-points, spin-polarised): 30 s on 16 vCPUs (AMD EPYC).", "Together these used 25 vCPU-minutes."]}}